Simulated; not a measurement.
{"formula": "CoTa2O6", "space_group": "P4_2/mnm", "property": "the electronic and static permittivities, Born charges and optical vibrations at Γ", "method": {"name": "the dielectric response, starting from the crystal as relaxed in r²SCAN+D3", "program": "our DFT code", "run_in": "r²SCAN+D3, with HSE06's ε∞", "by_quantity": ["birefringence: HSE06, on the structure from r²SCAN+D3, of the electrons alone, at long wavelengths; in size", "electronic permittivity: HSE06, on the structure from r²SCAN+D3", "refractive index: HSE06, on the structure from r²SCAN+D3, of the electrons alone, at long wavelengths"], "in_general": "Perturbation theory gives the electronic permittivity and, except in most magnets, the Born charges. Where it can't take the ground state's functional, another stands in. Harmonic vibrations give the ions' part. Against measurements, r²SCAN's electronic permittivity was typically 5% off (HSE06's 2%), at worst 31% high or 66% low, and the top frequency 3%. Across 120 crystals, r²SCAN's static permittivity was typically 4% off below 20, and 21% above. Our DFT code gives the electrons' response and force constants. A repeat uses VASP. Our own scripts take slopes where runs give only forces or Berry phases, impose symmetry and sum rules, find the modes, and apply Gonze and Lee's formulas."}, "values": {"electronic_permittivity": "4.81 (in HSE06, on the structure from r²SCAN+D3)", "static_permittivity": 31.2, "refractive_index": "2.193 (in HSE06, on the structure from r²SCAN+D3)", "birefringence": "0.074 (in HSE06, on the structure from r²SCAN+D3)", "lowest_optical_vibration_at_Γ_in_cm⁻¹": "35 (in r²SCAN+D3)", "highest_vibration_at_Γ_without_the_longitudinal_shift_in_cm⁻¹": "887 (in r²SCAN+D3)", "highest_vibration_at_Γ_with_the_longitudinal_shift_in_cm⁻¹": 887}, "structure": {"cell": {"a": 4.745, "c": 9.177}, "sites": [["Co", "2a", 0, 0, 0], ["Ta", "4e", 0, 0, 0.3313], ["O", "4f", 0.3112, 0.3112, 0], ["O", "8j", 0.2948, 0.2948, 0.3226]], "relaxed_in": "r²SCAN+D3", "starting_structure": "a measured one from the Crystallography Open Database"}, "notes_on_the_results": {"notes": ["Our DFT code calculated the vibrations at Γ and the Born charges in r²SCAN+D3, from the forces and the Berry phases with atoms moved, for the relaxed crystal, in its magnetic order and averaged over that order's domains. Perturbation theory here doesn't take that functional with spin, so the electronic permittivity is HSE06's, on the same structure. The field's k-mesh was a little too coarse. So the response is corrected by half of the change that PBEsol+U shows from that mesh to a converged one, since HSE06's electronic permittivity changed by about that share in our tests. Uncorrected, its mean is 4.76. In our tests HSE06's electronic permittivity was 5% below the measured one in MnO, and 7 to 25% below PBEsol+U's in four oxides.", "Electronic permittivity ε∞, with the ions held: 4.70 in the plane of a and b and 5.03 along c, with a mean of 4.81. Well below the gap and above the vibrations, the mean gives a refractive index of 2.193, and the birefringence is 0.074, with the higher index for a field along c.", "Born charges in e, as means over directions: Co +2.33 (principal values +1.93, +2.14 and +2.92), Ta +7.43 (principal values +6.31, +7.97 and +8.01), O1 −2.74 (principal values −3.95, −3.04 and −1.24), O2 −2.92 (principal values −5.29, −2.18 and −1.31).", "Static permittivity, with the ions free and the cell held: 30.9 in the plane of a and b and 31.7 along c, with a mean of 31.2. Of the 26.3 that the ions add to the mean, 14.2 comes from the vibration at 219 cm⁻¹ (kinetic energy 82% O and 14% Ta) and 8.56 from that at 274 cm⁻¹ (81% O and 14% Ta). The lowest vibration that adds 0.1 or more is at 126 cm⁻¹ (64% Co and 32% Ta), and adds 0.18. The polar vibrations' mean frequency, weighted by what each adds and taken over inverse squares, is 246 cm⁻¹.", "Optical vibrations at Γ, without the longitudinal shift, run from 35 to 887 cm⁻¹, and number 51. The lowest one's kinetic energy is 99% Ta, and the highest one's 99% O. With the field that a long polar wave brings, the polar vibrations reach 876 cm⁻¹ at most, so the highest frequency is still the 887 of one that isn't polar.", "For comparison, the crystal was relaxed again and calculated wholly in PBEsol, with a U of 3.32 eV on Co, without dispersion forces. Its volume there is 0.6% smaller. That gives a mean electronic permittivity of 5.88 and a static one of 32.2, with the lowest vibration at 36 cm⁻¹."], "on_the_method": {"caveats": ["Our DFT code calculated the vibrations at Γ and the Born charges in r²SCAN+D3, from the forces and the Berry phases with atoms moved, for the relaxed crystal, in its magnetic order and averaged over that order's domains. Perturbation theory here doesn't take that functional with spin, so the electronic permittivity is HSE06's, on the same structure. The field's k-mesh was a little too coarse. So the response is corrected by half of the change that PBEsol+U shows from that mesh to a converged one, since HSE06's electronic permittivity changed by about that share in our tests. Uncorrected, its mean is 4.76. In our tests HSE06's electronic permittivity was 5% below the measured one in MnO, and 7 to 25% below PBEsol+U's in four oxides."]}}, "run_times": {"this_calculation": ["Our DFT code, r²SCAN+D3 finite-difference Γ-point phonons with their ground state (36 atoms, 32 k-points, spin-polarised): 78 min on 16 vCPUs (AMD EPYC).", "Our DFT code, r²SCAN+D3 single point with Berry-phase polarisation, 31 runs (36 atoms, 72 k-points, spin-polarised): 3.6 to 12 min each on 16 vCPUs, summing to 3.4 h.", "Our DFT code, HSE06 single point (36 atoms, 12 k-points, spin-polarised): 76 s on 16 vCPUs (Intel Xeon).", "Our DFT code, HSE06 DFPT permittivity and Born charges with their ground state (36 atoms, 12 k-points, spin-polarised): 54 min on 32 vCPUs (Intel Xeon).", "Our DFT code, PBEsol+U single point, 2 runs (36 atoms, 24 k-points, spin-polarised): 24 to 33 s each on 4 vCPUs (AMD EPYC).", "Our DFT code, PBEsol+U single point, 2 runs (36 atoms, 90 k-points, spin-polarised): 19 to 65 s each on 16 vCPUs (AMD EPYC).", "Our DFT code, PBEsol+U search for the lowest filling of the orbitals (36 atoms, 12 k-points, spin-polarised, light settings): 2.4 min on 4 vCPUs (AMD EPYC).", "Our DFT code, PBEsol+U single point with band energies, 6 runs (36 atoms, 90 k-points, spin-polarised): from 24 s (bands at 14 k-points) to 75 s (bands at 55 k-points) on 16 vCPUs, summing to 5.3 min.", "Our DFT code, PBEsol+U DFPT permittivity and Born charges with their ground state, 2 runs (36 atoms, spin-polarised): 2.5 min (12 k-points) and 8.2 min (32 k-points, 32-point k-mesh for the field's response in a reduced basis) on 16 vCPUs (AMD EPYC).", "Our DFT code, PBEsol+U relaxation (36 atoms, 24 k-points, spin-polarised, 6 steps): 65 s on 16 vCPUs (AMD EPYC).", "Our DFT code, PBEsol+U DFPT Γ-point phonons, permittivity and Born charges with their ground state (36 atoms, 32 k-points, 32-point k-mesh for the field's response in a reduced basis, spin-polarised): 98 min on 16 vCPUs (Intel Xeon).", "Together these used 136 vCPU-hours."]}}